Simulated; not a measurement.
{"formula": "Tl2CdSnO6", "space_group": "R3", "property": "spin–orbit splittings at the band edges", "method": {"name": "r²SCAN with spin–orbit coupling", "program": "dft", "known_error": "In our tests on 11 semiconductors with no atom heavier than tellurium, r²SCAN's split-off energies were typically 5% under the measured ones (in Carrier and Wei, arXiv:cond-mat/0403409), while its gaps are usually too narrow, and its spin splittings have had only one test against measurement (Sakano et al., arXiv:1205.3005)."}, "notes": ["The bands, and so the gap, were made self-consistent with spin–orbit coupling, with no atom moved.", "Coordinates of k are in the reciprocal axes of the conventional cell.", "The remaining notes are on the crystal's structure and ground state.", "The gap of an oxide of Zn, Cd, In or tetravalent Sn in r²SCAN is often half the real one."], "caution": "Some of these results are doubtful; see the notes after them.", "structure": {"cell": {"a": 5.654, "c": 14.724}, "sites": [["Tl", "3a", 0, 0, 0], ["Tl", "3a", 0, 0, 0.4949], ["Cd", "3a", 0, 0, 0.2231], ["Sn", "3a", 0, 0, 0.7122], ["O", "9b", 0.0382, 0.3382, 0.7789], ["O", "9b", 0.0546, 0.6709, 0.2851]], "relaxed_in": "r²SCAN", "starting_structure": "a calculated one from the Alexandria database"}, "values": {"r²SCAN_gap_without_the_coupling_eV": 0.26, "r²SCAN_gap_with_the_coupling_eV": 0.24, "valence_top_at": "near k = (0, 0, 0.75)", "conduction_bottom_at": "Γ", "valence_spin_splitting_meV": 47, "conduction_spin_splitting_meV": 0, "conduction_spin_splitting_coefficient_α_eV_Å": 0.07}, "ground_state": {"method": "r²SCAN", "program": "dft", "energy_above_hull_meV_per_atom": 22, "magnetic_order": "none"}, "notes_on_the_results": {"notes": ["r²SCAN's gap with the coupling, 0.24 eV, is well under HSE06's with spin–orbit coupling, 1.10, which can make the spin splittings many times too large.", "Without the coupling, neither edge is a threefold level that lies clear of the other bands, so no split-off energy is given.", "Spins at the valence edge: the band's two branches lie 47 meV apart, with their spins along [0 0 1]. The edge is a valley away from the k-points at which time reversal makes them meet, so it has no linear coefficient. Of such points the band comes nearest to the edge at Γ, 62 meV lower, near which its branches part by 2αk, with α of 0.18 eV Å along [0 0 1] and next to nothing across it.", "Spins at the conduction edge: the band's two branches lie within 1 meV of each other. Near Γ they part by 2αk, with a linear coefficient α of 0.07 eV Å across [0 0 1] and next to nothing along it. The spins circle round the point at right angles to k, in Rashba's pattern. Their component along any one axis makes up at most 50% of their squared length, with each direction of k weighted by its splitting squared. Rashba's pattern makes up 100% of the spins' squared length, with the same weights."]}, "run_times": {"this_property": ["r²SCAN+SOC single point with band energies (10 atoms, 5×5×5 k-mesh, with a search for the band edges over many further k-points): 8 s on 16 vCPUs (AMD EPYC)."]}}